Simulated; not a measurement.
{"formula": "Ti4AuSiC2", "space_group": "P-6m2", "property": "orbital make-up of the electronic states", "method": {"name": "r²SCAN, with Löwdin's projections of the states", "program": "our DFT code", "known_error": "In our tests on 61 crystals, our DFT code and VASP agreed within 0.05 eV on a centre and 1 point on a share nine times in ten, but another choice of orbitals often changes a share by 10 to 60% of itself, and typically moves a centre by 0.1 eV, or by 0.3 for an early metal's d and 0.7 for a metal's p."}, "notes": ["Our DFT code projects the states on free atoms' orbitals, made orthogonal by Löwdin's method, and our own script averages over energy, so counts and shares are approximate.", "A shell's centre is the mean energy of the middle 80% of its filled states, over all its element's atoms, and its marks are the means around their 10% and 90% points. Its count includes its share of the bonds, so a formally empty shell has one too.", "Energies are from the Fermi level, and states are counted down to −12 eV, or −17 for Ti 3d, Si 3p and C 2p. A shell may have gaps between its marks, so its centre is a mean and needn't be a level. Weight in a distant band can pull a mark far out, and the centre too.", "Densities of states are of both spins, and are converged to about 5%, except beside narrow peaks and in dips. Those at the Fermi level are averaged over about 0.1 eV, so beside a steep edge they take in its tail.", "The rest of the states lies in shells that aren't named, such as most elements' outer s, or in no orbital, as between the atoms. Most metals' empty p shells aren't projected on, so their neighbours' counts and shares take in part of that weight.", "These states are calculated without spin–orbit coupling, which would split Au 5d."], "structure": {"cell": {"a": 3.055, "c": 13.22}, "sites": [["Ti", "2g", 0, 0, 0.3468], ["Ti", "2h", "1/3", "2/3", 0.1702], ["Au", "1a", 0, 0, 0], ["Si", "1d", "1/3", "2/3", 0.5], ["C", "2i", "2/3", "1/3", 0.2571]], "relaxed_in": "r²SCAN", "starting_structure": "a calculated one from the Open Quantum Materials Database"}, "values": {"filled_shells": {"Ti 3d": {"electrons_per_atom": 2.8, "centre_eV": -2.46, "lower_mark_eV": null, "upper_mark_eV": -0.3}, "Au 5d": {"electrons_per_atom": 9.6, "centre_eV": -4.76, "lower_mark_eV": -5.9, "upper_mark_eV": -3.2}, "Si 3p": {"electrons_per_atom": 2.9, "centre_eV": -3.16, "lower_mark_eV": null, "upper_mark_eV": -1.5}, "C 2p": {"electrons_per_atom": 3.4, "centre_eV": -3.46, "lower_mark_eV": -5.0, "upper_mark_eV": -2.4}}, "states_at_the_fermi_level_per_eV_per_atom": 0.54, "mean_states_per_eV_per_atom_in_ranges_from_the_fermi_level": {"−1.5 to 0 eV": 0.48, "−0.3 to 0 eV": 0.67, "0 to 0.3 eV": 0.42, "0 to 1.5 eV": 0.54}, "shares_at_the_fermi_level_percent": {"Ti 3d": 76, "C 2p": 4, "Si 3p": 3, "Au 5d": 2, "the rest": 16}, "states_at_the_fermi_level_per_eV_per_atom_of_its_element": {"Ti 3d": 0.82, "Au 5d": 0.067, "Si 3p": 0.12, "C 2p": 0.077}}, "ground_state": {"method": "r²SCAN", "program": "our DFT code", "energy_above_hull_meV_per_atom": 47, "magnetic_order": "none"}, "notes_on_the_results": {"notes": ["Part of Ti 3d lies far down, among the s bands, which pull its lower mark down to −6.7 eV, so that isn't given as a value.", "Part of Si 3p lies far down, among the s bands, which pull its lower mark down to −7.2 eV, so that isn't given as a value.", "Within 1.5 eV of the Fermi level the density of states, per eV and atom and averaged over about 0.1 eV, is highest (0.83) at the upper end of that range. Within 1.5 eV of the Fermi level it is lowest (0.22) at the lower end of that range."]}, "run_times": {"this_property": ["Our DFT code, r²SCAN single point with density of states (8 atoms, 507 k-points, 3,125-point k-mesh for the density of states): 36 s on 4 vCPUs (AMD EPYC)."]}}